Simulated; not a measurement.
{"formula": "Rb4Cd3F10", "space_group": "I4/mmm", "property": "effective masses", "method": {"name": "r²SCAN without spin–orbit coupling or phonons, as the bare bands' conductivity masses, averaged over each edge's carriers at 300 K", "program": "The DFT code and BoltzTraP2 26.3.1", "known_error": "In our tests against HSE06 with spin–orbit coupling, r²SCAN's mean masses were 8% off for the electrons of 12 semiconductors and 13% off for the holes of nine, which were mostly too light."}, "notes": ["A carrier's mass is the harmonic mean over directions.", "The distance to the next band is the least at one k-point, among the states within 0.1 eV of the edge.", "Values are capped at 50 mₑ. A heavier mass is only rough, and the interpolation's noise can make it far too light.", "Coordinates of k are in the reciprocal axes of the conventional cell.", "The remaining notes are on the crystal's structure and ground state.", "The gap of a halide in r²SCAN is typically 25 to 35% too narrow, by our tests."], "structure": {"cell": {"a": 4.416, "c": 31.458}, "sites": [["Rb", "4e", 0, 0, 0.2973], ["Rb", "4e", 0, 0, 0.4308], ["Cd", "2a", 0, 0, 0], ["Cd", "4e", 0, 0, 0.1407], ["F", "4c", 0, 0.5, 0], ["F", "4e", 0, 0, 0.0702], ["F", "4e", 0, 0, 0.2106], ["F", "8g", 0, 0.5, 0.1389]], "relaxed_in": "r²SCAN", "starting_structure": "a calculated one from the Alexandria database"}, "values": {"electron_mass_mₑ": 0.52, "electron_masses_by_direction_mₑ": {"in the ab plane": 0.47, "along c": 0.66}, "electron_density_of_states_mass_mₑ": 0.51, "effective_density_of_conduction_states_at_300_K_per_cm3": 9.2e+18, "conduction_bottom_at": "Γ", "distance_to_the_next_conduction_band_eV": 0.57, "hole_mass_mₑ": 1.9, "hole_masses_by_direction_mₑ": {"in the ab plane": 1.2, "along c": "over 50"}, "hole_density_of_states_mass_mₑ": 3.7, "effective_density_of_valence_states_at_300_K_per_cm3": 1.8e+20, "valence_top_at": "zone-boundary point k = (0.5, 0.5, 0)", "distance_to_the_next_valence_band_eV": 0.02}, "ground_state": {"method": "r²SCAN", "program": "dft", "energy_above_hull_meV_per_atom": 0, "magnetic_order": "none"}, "notes_on_the_results": {"notes": ["Holes, whose edge lies at the zone-boundary point k = (0.5, 0.5, 0): 1.24 mₑ in the ab plane and 1900 along c, with a harmonic mean of 1.86. Their density-of-states mass, with all bands and valleys, is 3.74 mₑ. At the edge's own wavevector, the next band lies 0.05 eV lower. Among the states within 0.1 eV of the edge, that vertical distance falls to about 0.02 eV."]}, "run_times": {"this_property": ["r²SCAN single point with band energies, 2 runs (17 atoms, 25 k-points): 8 s (bands at 1 k-point) and 24 s (bands at 30 k-points) on 4 vCPUs.", "r²SCAN single point with band energies, 4 runs (17 atoms, 25 k-points): from 13 s (bands at 320 k-points) to 42 s (bands at 251 k-points) on 16 vCPUs, summing to 99 s.", "BoltzTraP2, band interpolation and Boltzmann transport (17 atoms, 5 bands, 377 irreducible k-points): 3 s on 4 vCPUs (AMD EPYC).", "Together these used 29 vCPU-minutes."]}}